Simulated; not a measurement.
{"formula": "BaSc2P2", "space_group": "I4/mmm", "property": "magnetic ground state among collinear orders", "method": {"name": "r²SCAN+rVV10", "program": "dft", "known_error": "On metals with no moment on V to Ni or in an f shell in our tests, it told rightly whether a magnet has a net moment or is an antiferromagnet in 4 of 7, gave moments to 7 of 18 that have no magnetic order, and made weak magnets' moments several times too large. Its competing phases and elements may have used any of our builds. Put on one zero, their energies agreed within 0.13 meV per atom in nine of ten, but about one magnetic run in fifty ended in another state."}, "notes": ["The moments are spins alone, and a site's is that within a sphere whose radius is about 0.4 of its atom's shortest bond.", "r²SCAN+rVV10 can give a metal moments that are too large, or that the real one lacks, and can choose the wrong order."], "caution": "Some of these results are doubtful; see the notes after them.", "values": {"magnetic_order": "antiferromagnetic", "kind_of_order_is_decided_in_this_method": true, "net_moment_μB_per_formula_unit": 0.0, "site_moments_μB": {"Sc": [0.38, -0.38]}, "list_of_orders": [{"order": "the ground state's order (spins opposed in none of the Sc–Sc pairs at 3.06 Å and all at 6.71 Å)", "energy_meV_per_magnetic_atom": -3.2}, {"order": "spins opposed in none of the Sc–Sc pairs at 3.06 Å and half at 6.71 Å", "energy_meV_per_magnetic_atom": 0.0}, {"order": "parallel spins", "energy_meV_per_magnetic_atom": 0}, {"order": "spins opposed in 1/4 of the Sc–Sc pairs at 3.06 Å and all at 6.71 Å (0.3 μB on Sc)", "energy_meV_per_magnetic_atom": 18.0}]}, "structure": {"cell": {"a": 4.321, "c": 13.433}, "sites": [["Ba", "2a", 0, 0, 0], ["Sc", "4d", 0, 0.5, 0.25], ["P", "4e", 0, 0, 0.3626]], "relaxed_in": "r²SCAN+rVV10", "starting_structure": "a calculated one from the Alexandria database"}, "ground_state": {"method": "r²SCAN+rVV10", "program": "dft", "energy_above_hull_meV_per_atom": 91}, "notes_on_the_results": {"notes": ["By their coarse meshes of k-points, the list's energies can be several meV off.", "Spins are parallel out to 6.11 Å, and opposed in all of the Sc–Sc pairs at 6.72 Å and in none at 6.83 Å. The spins form alternating (001) layers, 6.7 Å apart.", "This is the lowest state found from ten collinear starts. The list's distances and energies, per Sc, are from rougher runs with fewer k-points, on the structure relaxed from parallel spins. With the two compared states relaxed and with the full k-points, this state lies 4.4 meV per Sc below parallel spins. The list leaves out further states, from +20 up."]}}